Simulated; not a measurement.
{"formula": "RaRe2O8", "space_group": "P-3m1", "property": "spin–orbit splittings at the band edges", "method": {"name": "r²SCAN with spin–orbit coupling", "program": "dft", "known_error": "In our tests on 11 semiconductors with no atom heavier than tellurium, r²SCAN's split-off energies were typically 5% under the measured ones (in Carrier and Wei, arXiv:cond-mat/0403409), while its gaps are usually too narrow, and its spin splittings have had only one test against measurement (Sakano et al., arXiv:1205.3005)."}, "notes": ["The bands, and so the gap, were made self-consistent with spin–orbit coupling, with no atom moved.", "The crystal has an inversion, which with time reversal keeps every level twofold, so no band's spins are split.", "The remaining notes are on the crystal's structure and ground state.", "Nearly all the compounds of Ra from which the hull is built are copies of like elements' compounds, so a missing competing phase is likelier than usual.", "The gap in r²SCAN+rVV10 is typically 20 to 30% too narrow, by our tests."], "caution": "The crystal's structure or ground state is in some doubt; see the notes after the results.", "values": {"r²SCAN_gap_without_the_coupling_eV": 4.44, "r²SCAN_gap_with_the_coupling_eV": 4.41, "valence_top_at": "H", "conduction_bottom_at": "A", "valence_spin_splitting_meV": 0, "valence_spin_splitting_coefficient_α_eV_Å": 0, "conduction_spin_splitting_meV": 0, "conduction_spin_splitting_coefficient_α_eV_Å": 0}, "structure": {"cell": {"a": 6.888, "c": 4.87}, "sites": [["Ra", "1a", 0, 0, 0], ["Re", "2d", "1/3", "2/3", 0.4082], ["O", "2d", "1/3", "2/3", 0.7603], ["O", "6i", 0.1954, 0.8046, 0.2973]], "relaxed_in": "r²SCAN+rVV10", "starting_structure": "a guess, made by putting other elements into another crystal's structure, with its cell estimated from like compounds, by learned potentials and a fit to DFT's volumes"}, "ground_state": {"method": "r²SCAN+rVV10", "program": "dft", "energy_above_hull_meV_per_atom": 0, "magnetic_order": "none"}, "notes_on_the_results": {"notes": ["Without the coupling, neither edge is a threefold level that lies clear of the other bands, so no split-off energy is given.", "The remaining notes are on the crystal's structure and ground state.", "The crystal's relaxation moved far from the starting structure."]}, "run_times": {"this_property": ["r²SCAN single point, 2 runs (11 atoms): 11 s (60 k-points) and 19 s (243 k-points) on 4 vCPUs (Intel Xeon).", "r²SCAN single point with band energies, 4 runs (11 atoms, 60 k-points): from 11 s (bands at 36 k-points) to 23 s (bands at 51 k-points) on 4 vCPUs (Intel Xeon), summing to 61 s.", "r²SCAN+SOC single point with band energies (11 atoms, 60 k-points, with a search for the band edges over many further k-points): 40 s on 16 vCPUs (AMD EPYC).", "Together these used 17 vCPU-minutes."]}}